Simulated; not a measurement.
{"formula": "TaRu3", "space_group": "Pm-3m", "property": "phonon-limited electrical resistivity", "method": {"name": "Harmonic phonons and their coupling to the electrons by linear response in PBEsol, with spin–orbit coupling, and then the Boltzmann equation, whose result our own script scales to the converged plasma energy", "program": "dft", "known_error": "In our tests on 16 heavy metals it gave 0.6 to 1.3 times the measured resistivities, and typically 0.85 times."}, "notes": ["Its metals are perfectly ordered here, and a real alloy of them may not be. The resistivity is the ordered model's. Scattering by disorder is left out, and can far outweigh the phonons', so the disordered alloy's may be many times higher.", "The mesh of phonons stands for a supercell 12 Å wide. The electrons' smearing of 0.4 eV, with which the phonons were calculated, can hide a weak charge-density wave. For the sums over the Fermi surface, the phonons and their coupling were interpolated onto a much denser mesh.", "The wire is a square one along an edge of the cubic cell, whose walls scatter every electron diffusely. Wires in other directions may differ: in our two tests on cubic metals, they gave up to 7% more in NiAl, and about twice as much in ReO₃.", "In our tests on 19 superconductors, which were without spin–orbit coupling, λ in PBEsol missed the value inferred from experiment by a factor of 1.4 on average.", "It's in PBEsol since the DFT code's linear response in r²SCAN doesn't take spin–orbit coupling."], "caution": "Some of these results are doubtful; see the notes after them.", "values": {"resistivity_300K_microohm_cm": 13, "resistivity_rise_300K_percent_per_K": 0.36, "resistivity_77K_microohm_cm": 2.0, "resistivity_of_8nm_wire_along_best_of_three_axes_300K_microohm_cm": 19, "current_weighted_mean_free_path_300K_nm": 4.9, "drude_lifetime_300K_fs": 6.3, "electronic_thermal_conductivity_by_wiedemann_franz_300K_W_per_m_K": 57, "plasma_energy_eV": 7.7, "root_mean_square_fermi_speed_1e6_m_per_s": 0.57, "states_of_both_spins_at_fermi_level_per_eV_per_atom": 1.02, "electron_phonon_coupling_lambda": 0.72, "transport_electron_phonon_coupling": 0.7, "phonon_energy_below_which_half_of_the_transport_coupling_lies_meV": 17, "phonon_energy_below_which_half_of_the_resistivity_at_77K_lies_meV": 15}, "structure": {"cell": {"a": 3.872}, "sites": [["Ta", "1a", 0, 0, 0], ["Ru", "3c", 0, 0.5, 0.5]], "relaxed_in": "r²SCAN", "starting_structure": "a calculated one from the Materials Project"}, "ground_state": {"method": "r²SCAN", "program": "dft", "energy_above_hull_meV_per_atom": 65, "magnetic_order": "none"}, "notes_on_the_results": {"notes": ["The values aren't for the structure given, but for the one to which it relaxes again in PBEsol without spin–orbit coupling, where its volume is 1.4% smaller.", "In μΩ cm, the resistivity is 1207 times the transport coupling, λ_tr, over the square of the plasma energy in eV, times 0.96 for how fully 300 K excites the phonons, and times 0.96 for the rest: the current favours the states that scatter least, and the bands change within kT of the Fermi level. The rise with temperature and the value at 77 K are by Ziman's formula, which at 77 K lay 10 to 80% above the full Boltzmann equation in our tests.", "The mean free path isn't scaled to the converged plasma energy, and its convergence with the mesh for the Fermi surface wasn't checked. With an eighth of the points on the mesh for the Fermi surface, the resistivity comes out within 1%, and the wire's differs by 2%. The full mesh's density of states is within 3% of the converged one. The phonons' own mesh wasn't refined. The phonons were calculated directly at none of the wavevectors that would double the primitive cell, so an instability there could be missed."]}, "run_times": {"this_property": ["PBEsol single point (4 atoms, 256 k-points): 5 s on 4 vCPUs (AMD EPYC).", "PBEsol relaxation, 2 runs (4 atoms, 5 steps): 6 s (686 k-points) and 10 s (3,456 k-points) on 4 vCPUs (AMD EPYC).", "PBEsol+SOC DFPT electron–phonon coupling with its ground state, Boltzmann resistivity and Eliashberg equations (4 atoms, 9×9×9 k-mesh, 3×3×3 q-mesh, 26×26×26 fine k- and q-mesh): 27 min on 60 vCPUs (Intel Xeon).", "Together these used 27 vCPU-hours."]}}